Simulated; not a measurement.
{"subject": "A step of wet etching: the Hf–N bond of Hf(NH₂)₃–NHHf(NH₂)₃, attacked in water by H₃O⁺ (hydrolysis), with 3 further water molecules", "context": "The cluster is a free molecule that stands for one site of a nitrogen-rich nitride of Hf, with no lattice to hold it. A metal starts with at most four neighbours here, fewer than it has in many solids, and so may react far more easily than its film. Its levels include its uptake of water, which is taken to be fast, so they aren't like for like with a nonmetal's. It can take up only the case's own few waters, which it shares with any second metal, so it may still have too few. The etchant is met in acid baths. Clusters and etchants are crossed systematically, so this needn't be a workable etch, and one step's rate isn't a film's etch rate.", "cluster_smiles": "[NH2][Hf]([NH2])([NH2])[NH:2][Hf:1]([NH2])([NH2])[NH2]", "etchant_smiles": "[OH3+:3]", "numbered_atoms": "1 is the centre, 2 leaves it, and 3 or an atom like it attacks. Protons on N, O, S and halogens are free to move, so the names are of the starting forms.", "total_charge": 1, "method": {"search": "A learned potential (OrbMol-v2), with a correction for the solvent that we fitted to DFT, searched at random for the complexes, intermediates and saddles, with protons passing directly or by way of the other molecules. It kept only paths on which the named etchant breaks the named bond, though a water may bind the centre too, and which leave the cluster's other bonds whole. So an attack by another of the molecules, on another bond or on a capping group may be faster. It also left out structures with a further bridge to a metal, which can be much lower. Most of that search ran on a quicker network that we taught to copy the potential, which then refined the lowest. A second search tried more of the waters on each metal, and other ways of sharing them and their protons, at the minima and saddles of the likelier paths, and a third did so again at those that then seemed to decide the barrier. DFT converged those that seemed clearly lower, and ωB97M-V chose among them. B3LYP-D4 binds each of a metal's ligands about 10 kJ/mol more weakly than ωB97M-V. That, and its liking for H₃O⁺, were then allowed for in choosing those forms, the paths and the side wells. All structures are closed shells, so no path by way of radicals, or of the solid's own electrons and holes, was searched.", "structures_and_vibrations": "B3LYP-D4 in PySCF, in a C-PCM continuum of water with SMD's radii (but at least 2 Å for metals), then converged the lowest candidates, followed each saddle downhill to both its ends by relaxations in short steps, and gave the vibrations, by differences of its forces. Its basis is def2-SVP on H to F, and def2-TZVP on heavier atoms without the main groups' f functions, with diffuse functions on N, chalcogens and halogens. Every structure, vibration and energy here is from DFT or beyond. ", "energies": "Final energies are single points by PySCF, in the def2-TZVPD basis with density fitting, in SMD's continuum of water at 25 °C, with SMD18's radii for Br and I and at least 2 Å for each metal. Elements past Kr have def2's scalar-relativistic core potentials, and there is no other relativity, no spin–orbit coupling and no counterpoise correction. The second continuum is C-PCM, with 1.2 times the van der Waals radii (1.32 Å for H, and at least 2.4 Å for metals) and no surface tensions. The values in a vacuum are on the same structures. There most ions with two or more negative charges don't bind their last electrons, which only the basis holds in. CCSD(T) is a composite estimate of its basis limit in a vacuum, with ωB97M-V's solvation energy added: Hartree–Fock in quadruple zeta, MP2's correlation extrapolated from triple and quadruple zeta (both by PySCF), and Psi4's DLPNO-CCSD(T) less its local MP2 in triple zeta, with its normal cut-offs, but for a tight one on pairs and looser ones on triples. The bases are jun-cc-pV(n+d)Z for H, B to F and Al to Cl, cc-pwCVnZ for the d block, and aug-cc-pwCVnZ less its highest diffuse shell for the heavier p block, with core potentials from Cu on. The d block's outer cores and the heavier p block's d shells are correlated, and other cores are frozen. On 14 small reactions of ours, the local approximation was 0.014 eV (0.6% of their mean size) from canonical CCSD(T) on average, and at most 0.04 eV (3%), and bound every complex a little too weakly.", "charges_and_bond_orders": "Charges, Wiberg's bond orders (both in intrinsic atomic orbitals) and frontier levels are ωB97M-V's in SMD. Atoms are numbered by their lines in that point's own structure, and angles are in degrees.", "free_energies": "A free energy adds to each method's energy the zero-point and thermal terms of a rigid rotor and harmonic oscillator, with Grimme's free-rotor entropy for soft modes, at 1 mol/L. Each state is the lowest arrangement that was found for it, with no symmetry number or entropy of conformers, so values are for one bond. Changes of conformer and of hydrogen bonds, the moves of protons away from an intermediate's centre or within the reactants' and products' complexes, and a metal's uptake of water are all taken to be fast.", "barriers_and_rates": "The barrier is the largest rise in free energy along the path, from the separate reactants, their complex, or any intermediate that is reached before that rise's top. B3LYP-D4, with estimated thermal terms, judges which minima off the path are so reached. But where such a minimum seemed deep enough to raise the barrier, and its way in lay within about 30 kJ/mol of that top, ωB97M-V at 25 °C settles it for all methods. Every method's barrier is along the path that is lowest by ωB97M-V, which needn't be its own lowest. Rates are Eyring's, with no tunnelling or recrossing. The continuum is that of pure water at 25 °C at every temperature, which is a rough stand-in for a hot or concentrated bath, and its own entropy is counted in the energy. Bringing molecules together costs a gas's entropy here, so a barrier from the separate reactants probably grows too fast with temperature, by roughly 15 kJ/mol in 100 K, and these rates give no reliable activation energy."}, "known_errors": "These calculations missed their check against measurements, in every method. On 31 measured rates of molecules in water, ωB97M-V's barriers are 13 kJ/mol (17%) off on average, which is over a hundredfold in rate. It orders 49 of 53 clearly different pairs of molecules' rates rightly, but its differences are about as far off as the measured ones are large. Against 19 etch rates of Si, Ge and their compounds, each taken as one site's barrier, it's 27 kJ/mol (30%) off, and orders only 16 of 21 clear pairs rightly, so it doesn't predict selectivities. Its 22 activation energies are 30 kJ/mol (51%) too low on average. No molecule tested an oxidation, fluoride's attack on Si, or any bond of Si or Ge but Si–O, and nothing tested HfO₂, ZrO₂, a low-k film or any III–V compound but AlN. For metals, ωB97M-V's barriers are 15 kJ/mol (29%) too low on average for eight exchanges on dissolved Al and Ga. Against nine etch rates of metals' oxides they are 44 (54%) too low, and order only 8 of 14 clear pairs rightly. Water's own path also runs in such a bath, so a barrier above water's doesn't mean that this etchant slows the step. In our own tests, three new searches in place of the one, with an earlier and less thorough way of following them up, moved 102 barriers by 4 kJ/mol (6%) on average, 13 of them by over 10, and by at most 26. Converging and vibrating the structures again in a triple-zeta basis on every atom moved 21 smaller cases' barriers by 1.2 kJ/mol (1.4%) on average, and by at most 4. The forces leave out the grid's response. Adding it, on a finer grid, moved 34 structures' free energies by 0.3 kJ/mol on average (0.4% of a typical barrier), and by at most 3.", "separate_reactants": {"about": "The zero of every level is the cluster alone at 1 mol/L, and the etchant together with its waters at 1 mol/L, each in the continuum. Its metal has taken up no more water there, so the other levels include any that it then binds.", "cluster": {"centre": "Hf6", "centre's_charge": 1.6, "centre's_neighbours": [{"atoms": "Hf6–N5", "group": "NH(Hf), which leaves", "length_ang": 2.068, "bond_order": 0.91, "charge": -1.07, "hydrogen_bonds_accepted": 0}, {"atoms": "Hf6–N7", "group": "NH₂", "length_ang": 2.078, "bond_order": 0.91, "charge": -1.01, "hydrogen_bonds_accepted": 0, "angle_from_the_leaving_atom": 111}, {"atoms": "Hf6–N8", "group": "NH₂", "length_ang": 2.075, "bond_order": 0.92, "charge": -1.01, "hydrogen_bonds_accepted": 0, "angle_from_the_leaving_atom": 110}, {"atoms": "Hf6–N9", "group": "NH₂", "length_ang": 2.07, "bond_order": 0.95, "charge": -1.0, "hydrogen_bonds_accepted": 0, "angle_from_the_leaving_atom": 111}], "highest_filled_eV": -8.891, "lowest_empty_eV": 0.683}, "etchant_with_its_waters": {"molecules": "H₃O⁺ + 3 H₂O", "highest_filled_eV": -12.24, "imaginary_modes_counted_as_real_per_cm": ["30i"]}}, "mechanism": "hydrolysis, in which the metal's uptake of water isn't counted as a step of its own", "lowest_path_found": [{"point": "the reactants' complex", "molecules": "Hf₂H₂₂N₇O₄⁺", "free_energy_at_25_C_kJ_per_mol": {"ωB97M-V": -483.7, "PBE0-D3(BJ)": -459.6, "r²SCAN-D4": -485.8, "LC-ωPBE-D3(BJ)": -502.7, "ωB97M-V in C-PCM": -478.2}, "energy_without_thermal_terms_by_ωB97M-V_kJ_per_mol": -620.8, "centre": "Hf6", "centre's_charge": 1.65, "centre's_neighbours": [{"atoms": "Hf6–N5", "group": "NH₂(Hf), which leaves", "length_ang": 2.344, "bond_order": 0.43, "charge": -0.94, "hydrogen_bonds_accepted": 0}, {"atoms": "Hf6–N7", "group": "NH₃", "length_ang": 2.421, "bond_order": 0.34, "charge": -0.78, "hydrogen_bonds_accepted": 0, "angle_from_the_leaving_atom": 75}, {"atoms": "Hf6–N8", "group": "NH₃", "length_ang": 2.423, "bond_order": 0.33, "charge": -0.79, "hydrogen_bonds_accepted": 0, "angle_from_the_leaving_atom": 77}, {"atoms": "Hf6–N9", "group": "NH₃", "length_ang": 2.402, "bond_order": 0.36, "charge": -0.77, "hydrogen_bonds_accepted": 0, "angle_from_the_leaving_atom": 139}, {"atoms": "Hf6–O10", "group": "OH", "length_ang": 2.039, "bond_order": 0.79, "charge": -0.9, "hydrogen_bonds_accepted": 0, "angle_from_the_leaving_atom": 86}, {"atoms": "Hf6–O12", "group": "OH", "length_ang": 2.071, "bond_order": 0.74, "charge": -0.9, "hydrogen_bonds_accepted": 0, "angle_from_the_leaving_atom": 147}, {"atoms": "Hf6–O13", "group": "OH", "length_ang": 2.087, "bond_order": 0.68, "charge": -0.9, "hydrogen_bonds_accepted": 1, "angle_from_the_leaving_atom": 77}]}, {"point": "saddle 1", "what": "Between the two ends of its descents, Hf6–N5 breaks.", "unstable_mode_per_cm": "94i", "that_mode_mostly_changes": ["N5–Hf6"], "free_energy_at_25_C_kJ_per_mol": {"ωB97M-V": -447.7, "PBE0-D3(BJ)": -429.3, "r²SCAN-D4": -455.2, "LC-ωPBE-D3(BJ)": -466.8, "ωB97M-V in C-PCM": -444.3}, "energy_without_thermal_terms_by_ωB97M-V_kJ_per_mol": -562.8, "centre": "Hf6", "centre's_charge": 1.67, "centre's_neighbours": [{"atoms": "Hf6–N5", "group": "NH₂(Hf), which leaves", "length_ang": 3.354, "bond_order": 0.08, "charge": -0.99, "hydrogen_bonds_accepted": 0}, {"atoms": "Hf6–N7", "group": "NH₃", "length_ang": 2.384, "bond_order": 0.35, "charge": -0.79, "hydrogen_bonds_accepted": 0, "angle_from_the_leaving_atom": 135}, {"atoms": "Hf6–N8", "group": "NH₃", "length_ang": 2.426, "bond_order": 0.32, "charge": -0.8, "hydrogen_bonds_accepted": 0, "angle_from_the_leaving_atom": 130}, {"atoms": "Hf6–N9", "group": "NH₃", "length_ang": 2.415, "bond_order": 0.33, "charge": -0.8, "hydrogen_bonds_accepted": 0, "angle_from_the_leaving_atom": 136}, {"atoms": "Hf6–O10", "group": "OH", "length_ang": 2.002, "bond_order": 0.86, "charge": -0.9, "hydrogen_bonds_accepted": 0, "angle_from_the_leaving_atom": 70}, {"atoms": "Hf6–O12", "group": "OH", "length_ang": 2.03, "bond_order": 0.8, "charge": -0.88, "hydrogen_bonds_accepted": 0, "angle_from_the_leaving_atom": 68}, {"atoms": "Hf6–O13", "group": "OH", "length_ang": 1.99, "bond_order": 0.9, "charge": -0.89, "hydrogen_bonds_accepted": 0, "angle_from_the_leaving_atom": 71}]}, {"point": "the products' complex", "molecules": "HfH₁₁N₃O₃ + HfH₁₁N₄O⁺", "free_energy_at_25_C_kJ_per_mol": {"ωB97M-V": -458.9, "PBE0-D3(BJ)": -447.8, "r²SCAN-D4": -470.1, "LC-ωPBE-D3(BJ)": -481.0, "ωB97M-V in C-PCM": -449.9}, "energy_without_thermal_terms_by_ωB97M-V_kJ_per_mol": -585.1, "centre": "Hf6", "centre's_charge": 1.55, "centre's_neighbours": [{"atoms": "Hf6–N5", "group": "NH₃(Hf), which leaves", "length_ang": 5.949, "bond_order": 0, "charge": -0.79, "hydrogen_bonds_accepted": 0}, {"atoms": "Hf6–N7", "group": "NH₃", "length_ang": 2.339, "bond_order": 0.4, "charge": -0.8, "hydrogen_bonds_accepted": 0}, {"atoms": "Hf6–N8", "group": "NH₃", "length_ang": 2.37, "bond_order": 0.36, "charge": -0.79, "hydrogen_bonds_accepted": 0}, {"atoms": "Hf6–N9", "group": "NH₃", "length_ang": 2.566, "bond_order": 0.23, "charge": -0.82, "hydrogen_bonds_accepted": 0}, {"atoms": "Hf6–O10", "group": "OH", "length_ang": 2.069, "bond_order": 0.73, "charge": -0.92, "hydrogen_bonds_accepted": 0}, {"atoms": "Hf6–O12", "group": "O", "length_ang": 1.883, "bond_order": 1.43, "charge": -0.97, "hydrogen_bonds_accepted": 1}, {"atoms": "Hf6–O13", "group": "OH", "length_ang": 2.08, "bond_order": 0.67, "charge": -0.89, "hydrogen_bonds_accepted": 1}]}], "barrier": {"at_25_C_kJ_per_mol": {"ωB97M-V": 35.9, "PBE0-D3(BJ)": 30.3, "r²SCAN-D4": 30.6, "LC-ωPBE-D3(BJ)": 35.9, "ωB97M-V in C-PCM": 33.8}, "range_over_the_methods_kJ_per_mol": 5.6, "that_range_as_percent_of_ωB97M-V's_barrier": 16, "by_ωB97M-V_it_runs": "from the reactants' complex to saddle 1", "its_parts_by_ωB97M-V_kJ_per_mol": {"energy_in_a_vacuum": 90.1, "the_continuum": -32.1, "zero_point_energy": -14.4, "thermal_enthalpy": 3.6, "minus_T_times_entropy": -11.2}, "the_same_rise_by_the_structures'_B3LYP-D4_kJ_per_mol": 26.2}, "rates": [{"celsius": 25, "barrier_by_ωB97M-V_kJ_per_mol": 35.9, "log10_of_the_rate_per_second_with_1_mol_per_L_of_etchant": {"ωB97M-V": 6.5, "PBE0-D3(BJ)": 7.5, "r²SCAN-D4": 7.4, "LC-ωPBE-D3(BJ)": 6.5, "ωB97M-V in C-PCM": 6.9}}, {"celsius": 80, "barrier_by_ωB97M-V_kJ_per_mol": 34.7, "log10_of_the_rate_per_second_with_1_mol_per_L_of_etchant": {"ωB97M-V": 7.7, "PBE0-D3(BJ)": 8.6, "r²SCAN-D4": 8.5, "LC-ωPBE-D3(BJ)": 7.7, "ωB97M-V in C-PCM": 8.0}}, {"celsius": 160, "barrier_by_ωB97M-V_kJ_per_mol": 33.2, "log10_of_the_rate_per_second_with_1_mol_per_L_of_etchant": {"ωB97M-V": 9.0, "PBE0-D3(BJ)": 9.6, "r²SCAN-D4": 9.6, "LC-ωPBE-D3(BJ)": 9.0, "ωB97M-V in C-PCM": 9.2}}], "net_reaction": {"about": "That bond's reaction with the neutral reagent, between separate molecules in the continuum with no explicit water, each at 1 mol/L but for water, which is pure. Against eight measured equilibria, ωB97M-V's net reactions are 28 kJ/mol (109%) too favourable for the four in which HF replaces a borate's OH, and 6 (47%) off on average for the rest.", "smiles": "O + [NH2][Hf]([NH2])([NH2])[NH][Hf]([NH2])([NH2])[NH2] >> [NH2][Hf]([NH2])([NH2])[NH2] + [NH2][Hf]([NH2])([NH2])[OH]", "free_energy_at_25_C_kJ_per_mol": {"ωB97M-V": -61.2, "PBE0-D3(BJ)": -57.2, "r²SCAN-D4": -60.3, "LC-ωPBE-D3(BJ)": -61.9, "CCSD(T)": -56.2, "ωB97M-V in C-PCM": -59.7}, "energy_without_thermal_terms_by_ωB97M-V_kJ_per_mol": -36.9}, "starts_in_the_search": 10457, "series": ["M(NH₂)₃–NHM(NH₂)₃, in which what changes is the element M", "Hf(NH₂)₃–NHHf(NH₂)₃ with each etchant"], "structures_ang": {"the separate cluster": ["N -1.636 -1.747 -0.387", "Hf -1.432 -0.371 1.144", "N -0.614 -1.346 2.783", "N -3.282 0.423 1.657", "N -0.098 1.051 0.463", "Hf 1.358 0.716 -0.966", "N 2.168 -1.188 -0.769", "N 0.540 0.934 -2.861", "N 2.884 2.105 -0.796", "H -1.476 -2.754 -0.355", "H -1.847 -1.484 -1.351", "H 0.381 -1.440 2.992", "H -1.143 -1.744 3.560", "H -3.407 1.201 2.308", "H -4.195 0.182 1.270", "H -0.136 1.984 0.888", "H 3.156 -1.442 -0.781", "H 1.620 -2.030 -0.587", "H 0.810 0.411 -3.695", "H -0.271 1.509 -3.093", "H 3.250 2.737 -1.508", "H 3.370 2.293 0.083"], "the reactants' complex": ["N -0.978 3.182 2.151", "Hf -0.148 2.250 0.496", "N -1.036 1.624 -1.619", "N -0.073 4.252 -0.773", "N -0.696 0.113 0.894", "Hf 0.389 -1.633 -0.232", "N 1.508 -1.496 1.910", "N -1.208 -2.801 1.167", "N 1.106 -2.196 -2.455", "O 1.833 -0.261 -0.670", "O 1.681 2.135 0.798", "O 1.227 -3.524 -0.120", "O -1.329 -1.325 -1.376", "H -1.975 3.368 2.273", "H -0.486 3.540 2.970", "H -1.919 2.099 -1.831", "H -1.218 0.607 -1.661", "H 0.455 4.168 -1.647", "H 0.378 4.997 -0.234", "H 2.441 -1.907 1.820", "H 1.061 -1.976 2.696", "H 1.652 -0.527 2.205", "H -1.693 -0.013 0.695", "H -0.835 -3.174 2.043", "H 2.106 -2.408 -2.448", "H 0.637 -3.018 -2.842", "H -1.422 -1.764 -2.231", "H -2.027 -2.241 1.416", "H 0.971 -1.432 -3.122", "H -1.561 -3.608 0.646", "H 1.941 0.546 -0.119", "H -0.622 -0.022 1.907", "H 1.244 -4.000 0.721", "H -1.001 4.604 -1.029", "H -0.404 1.842 -2.395"], "saddle 1": ["N -1.581 2.193 -0.192", "Hf -0.284 1.991 1.504", "N 1.163 2.993 3.108", "N -1.570 3.776 2.460", "N 1.432 1.373 0.453", "Hf 0.400 -1.444 -1.047", "N -1.667 -2.626 -1.162", "N 1.202 -3.724 -0.838", "N 0.333 -2.271 -3.315", "O 0.185 -1.604 0.937", "O -0.851 0.466 2.408", "O 2.356 -1.059 -1.434", "O -0.648 0.094 -1.749", "H -1.524 3.032 -0.774", "H -2.573 1.952 -0.130", "H 0.746 3.167 4.027", "H 1.979 2.395 3.267", "H -1.505 3.881 3.477", "H -2.562 3.647 2.243", "H -2.309 -2.173 -0.505", "H -1.643 -3.614 -0.895", "H -2.124 -2.586 -2.077", "H 2.145 0.732 0.801", "H 1.824 -3.757 -0.025", "H -0.001 -3.232 -3.429", "H 1.257 -2.235 -3.753", "H -0.977 0.872 -1.200", "H 0.497 -4.449 -0.682", "H -0.280 -1.685 -3.890", "H 1.763 -4.039 -1.635", "H -0.194 -0.878 1.500", "H 1.822 1.852 -0.360", "H 2.967 -1.615 -1.935", "H -1.310 4.683 2.060", "H 1.531 3.893 2.783"], "the products' complex": ["N 3.023 3.601 0.956", "Hf 1.781 1.953 0.852", "N 0.039 2.889 -0.337", "N -0.073 1.135 2.052", "N 2.807 0.767 2.594", "Hf -1.461 -1.010 -1.150", "N 0.690 -0.871 -2.056", "N -3.522 -1.700 -0.204", "N -0.979 -3.522 -1.340", "O -2.285 -1.390 -3.009", "O 2.402 0.880 -0.516", "O -1.739 0.849 -1.035", "O -0.629 -1.342 0.727", "H 2.921 4.363 1.630", "H 3.836 3.801 0.373", "H -0.661 2.153 -0.621", "H -0.473 3.613 0.176", "H -0.310 0.198 1.659", "H 0.085 1.006 3.055", "H 0.673 -0.488 -3.006", "H 1.165 -1.775 -2.126", "H 1.311 -0.249 -1.495", "H 3.820 0.714 2.444", "H -3.631 -2.718 -0.176", "H -0.682 -3.794 -2.280", "H -1.806 -4.089 -1.132", "H -0.349 -2.190 1.093", "H -3.630 -1.372 0.760", "H -0.247 -3.847 -0.702", "H -4.326 -1.340 -0.727", "H -2.360 -2.260 -3.422", "H 2.675 1.195 3.516", "H 2.477 -0.201 2.673", "H -0.917 1.708 1.970", "H 0.376 3.333 -1.195"]}, "run_times": ["search by a learned potential (OrbMol-v2) plus a model of solvation (35 atoms): 828 s on 32 vCPUs (Intel Xeon).", "convergence of saddles, with the descents to their ends, by B3LYP-D4 in C-PCM water, in PySCF (35 atoms): 2,673 s on 16 vCPUs (Intel Xeon).", "relaxation of the lowest candidates by B3LYP-D4 in C-PCM water, in PySCF, 3 runs (35 atoms): 517 to 1,473 s each on 16 vCPUs (AMD EPYC, Intel Xeon).", "search by a learned potential (OrbMol-v2) plus a model of solvation, 9 runs (12 to 35 atoms): 43 to 1,350 s each on 16 vCPUs (AMD EPYC, Intel Xeon).", "vibrations by B3LYP-D4 in C-PCM water, in PySCF, 3 runs (35 atoms): 1,420 to 1,656 s each on 32 vCPUs (AMD EPYC, Intel Xeon).", "def2-TZVPD single points in PySCF, in four functionals in SMD water, and in ωB97M-V also in C-PCM and a vacuum, 3 runs (35 atoms): 1,128 to 1,442 s each on 8 vCPUs (AMD EPYC).", "relaxation of the lowest candidates by B3LYP-D4 in C-PCM water, in PySCF (22 atoms): 542 s on 8 vCPUs (AMD EPYC).", "vibrations by B3LYP-D4 in C-PCM water, in PySCF (22 atoms): 564 s on 16 vCPUs (AMD EPYC).", "relaxation of the lowest candidates by B3LYP-D4 in C-PCM water, in PySCF, 5 runs (3 to 13 atoms): 17 to 235 s each on 4 vCPUs (AMD EPYC).", "vibrations by B3LYP-D4 in C-PCM water, in PySCF, 5 runs (3 to 13 atoms): 7 to 298 s each on 4 vCPUs (AMD EPYC, Intel Xeon).", "search by a learned potential (OrbMol-v2) plus a model of solvation (3 atoms): 10 s on 4 vCPUs (AMD EPYC).", "def2-TZVPD single points in PySCF, in four functionals in SMD water, and in ωB97M-V also in C-PCM and a vacuum, 6 runs (3 to 22 atoms): 18 to 666 s each on 4 vCPUs (AMD EPYC, Intel Xeon)."]}